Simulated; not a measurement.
{"formula": "Na2TiSb2S6", "space_group": "C2/m", "property": "Bader charges", "method": {"name": "r²SCAN, with Bader's analysis of the density", "program": "our DFT code", "known_error": "In our tests on over 100 crystals, our DFT code's and VASP's mean charges of an element differed by 0.01 e in the median, and by about 0.3 e at most, in perchlorates, where our DFT code's match a calculation with all the electrons."}, "notes": ["A Bader charge is not an oxidation state: in a salt it's usually smaller, and in an alloy it also counts how the atoms share the space.", "Our own script averages the atoms' charges, and gives any maximum of the density on a bond between two like atoms of a non-metal or metalloid to those atoms.", "The values leave out spin–orbit coupling."], "caution": "The crystal's structure or ground state is in some doubt; see the notes after the results.", "structure": {"cell": {"a": 6.706, "b": 11.357, "c": 7.027, "beta": 109.21}, "sites": [["Na", "4g", 0, 0.1722, 0], ["Ti", "2c", 0, 0, 0.5], ["Sb", "4h", 0, 0.3313, 0.5], ["S", "4i", 0.2231, 0, 0.2872], ["S", "8j", 0.2276, 0.1554, 0.7151]], "relaxed_in": "r²SCAN", "starting_structure": "a calculated one from the Alexandria database"}, "values": {"mean_charges_e": {"Na": 0.87, "Ti": 1.86, "Sb": 1.35, "S": -1.05}, "mean_basin_volumes_Å3": {"Na": 9.6, "Ti": 9.3, "Sb": 19.3, "S": 30.6}}, "ground_state": {"method": "r²SCAN", "program": "our DFT code", "energy_above_hull_meV_per_atom": 35, "magnetic_order": "none"}, "notes_on_the_results": {"notes": ["The remaining notes are on the crystal's structure and ground state.", "Without spin–orbit coupling, a narrow gap in r²SCAN of a compound of Sb, Te, Hg or Tl can be too wide as well as too narrow."]}, "run_times": {"this_property": ["Our DFT code, r²SCAN single point with Bader charges (11 atoms, 180 k-points): 45 s on 4 vCPUs (Intel Xeon)."]}}